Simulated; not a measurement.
{"series": "dissociative adsorption, as the reaction changes (crystal: GaN; face: (10-10); cover of the other sites: none; a guest atom: with one Sc atom in the nearest like top site that isn't bonded to the site; at two bonded surface atoms (bare Ga and bare N))", "what_changes": "the reaction", "about": "These values are gathered from the members' own records, and the series may have further members that aren't given here. A pair of members is compared in the methods that have both. The methods disagree on it if two put it in opposite orders, each by more than any stated margin, and it's otherwise too close to tell if one is within that margin. Signs are counted likewise. A percentage is null where the mean size is within the margin. Agreement between methods doesn't show that they're right.", "quantities": [{"quantity": "the barrier from the lowest earlier minimum on the surface to the saddle, in eV", "methods_and_checks": ["Plane-wave PAW DFT on slabs in the DFT code, with no zero-point terms. A learned potential proposed the structures, r²SCAN+rVV10 converged them, and any other method is a single point on those. This sort of step missed our check against measurements. Against 3 measured activation energies of hydrides' and HCl's sticking on Si(001) and Ge(001), with zero-point terms added and the lowest of our mechanisms for each, r²SCAN+rVV10 was off by 0.33 eV on average (98% of their mean size), and too low in each. On the same structures the error was 0.26 eV (77%) in HSE06-D3(BJ), 0.21 eV (62%) in rev-vdW-DF2, 0.19 eV (57%) in RPBE. An apparent activation energy of sticking is only a rough measure of the saddle's energy from the gas. RPBE has no dispersion term, so can put a state that dispersion binds, as it does a large adsorbed molecule, far too high. The methods' agreement is therefore also counted without it."], "members": [{"member": "Ga(CH₃)₃(g) → Ga(CH₃)₂* + CH₃*", "r²SCAN+rVV10": 0.09, "HSE06-D3(BJ)": 0.08, "rev-vdW-DF2": 0.07, "RPBE": 0.05, "ωB97M-V": 0.09}, {"member": "NH₃(g) → NH₂* + H*", "note": "Its own record lists a doubt.", "r²SCAN+rVV10": 0.95, "HSE06-D3(BJ)": 0.92, "rev-vdW-DF2": 0.92, "RPBE": 0.89, "ωB97M-V": 1.01}], "agreement": {"margin": 0.03, "all methods but RPBE": {"on_each_member's_sign": {"agree": 2, "disagree": 0}, "on_each_pair's_order": {"agree": 1, "disagree": 0}}, "all methods": {"on_each_member's_sign": {"agree": 2, "disagree": 0}, "on_each_pair's_order": {"agree": 1, "disagree": 0}}, "HSE06-D3(BJ) against r²SCAN+rVV10": {"on_each_member's_sign": {"agree": 2, "disagree": 0}, "on_each_pair's_order": {"agree": 1, "disagree": 0}, "mean_difference": -0.02, "mean_absolute_difference_as_percent_of_the_mean_size": 3.8, "mean_absolute_difference_in_changes_between_members_as_percent_of_their_mean_size": 2.3}, "rev-vdW-DF2 against r²SCAN+rVV10": {"on_each_member's_sign": {"agree": 2, "disagree": 0}, "on_each_pair's_order": {"agree": 1, "disagree": 0}, "mean_difference": -0.025, "mean_absolute_difference_as_percent_of_the_mean_size": 4.8, "mean_absolute_difference_in_changes_between_members_as_percent_of_their_mean_size": 1.2}, "ωB97M-V against r²SCAN+rVV10": {"on_each_member's_sign": {"agree": 2, "disagree": 0}, "on_each_pair's_order": {"agree": 1, "disagree": 0}, "mean_difference": 0.03, "mean_absolute_difference_as_percent_of_the_mean_size": 5.8, "mean_absolute_difference_in_changes_between_members_as_percent_of_their_mean_size": 7.0}, "RPBE against r²SCAN+rVV10": {"on_each_member's_sign": {"agree": 2, "disagree": 0}, "on_each_pair's_order": {"agree": 1, "disagree": 0}, "mean_difference": -0.05, "mean_absolute_difference_as_percent_of_the_mean_size": 9.6, "mean_absolute_difference_in_changes_between_members_as_percent_of_their_mean_size": 2.3}}}, {"quantity": "the largest rise on the whole way from the reactants to the products, any desorption included, in eV", "methods_and_checks": ["Plane-wave PAW DFT on slabs in the DFT code, with no zero-point terms. A learned potential proposed the structures, r²SCAN+rVV10 converged them, and any other method is a single point on those. This sort of step missed our check against measurements. Against 3 measured activation energies of hydrides' and HCl's sticking on Si(001) and Ge(001), with zero-point terms added and the lowest of our mechanisms for each, r²SCAN+rVV10 was off by 0.33 eV on average (98% of their mean size), and too low in each. On the same structures the error was 0.26 eV (77%) in HSE06-D3(BJ), 0.21 eV (62%) in rev-vdW-DF2, 0.19 eV (57%) in RPBE. An apparent activation energy of sticking is only a rough measure of the saddle's energy from the gas. RPBE has no dispersion term, so can put a state that dispersion binds, as it does a large adsorbed molecule, far too high. The methods' agreement is therefore also counted without it."], "members": [{"member": "Ga(CH₃)₃(g) → Ga(CH₃)₂* + CH₃*", "r²SCAN+rVV10": 0.09, "HSE06-D3(BJ)": 0.08, "rev-vdW-DF2": 0.07, "RPBE": 0.05, "ωB97M-V": 0.09}, {"member": "NH₃(g) → NH₂* + H*", "note": "Its own record lists a doubt.", "r²SCAN+rVV10": 0.95, "HSE06-D3(BJ)": 0.92, "rev-vdW-DF2": 0.92, "RPBE": 0.89, "ωB97M-V": 1.01}], "agreement": {"margin": 0.03, "all methods but RPBE": {"on_each_member's_sign": {"agree": 2, "disagree": 0}, "on_each_pair's_order": {"agree": 1, "disagree": 0}}, "all methods": {"on_each_member's_sign": {"agree": 2, "disagree": 0}, "on_each_pair's_order": {"agree": 1, "disagree": 0}}, "HSE06-D3(BJ) against r²SCAN+rVV10": {"on_each_member's_sign": {"agree": 2, "disagree": 0}, "on_each_pair's_order": {"agree": 1, "disagree": 0}, "mean_difference": -0.02, "mean_absolute_difference_as_percent_of_the_mean_size": 3.8, "mean_absolute_difference_in_changes_between_members_as_percent_of_their_mean_size": 2.3}, "rev-vdW-DF2 against r²SCAN+rVV10": {"on_each_member's_sign": {"agree": 2, "disagree": 0}, "on_each_pair's_order": {"agree": 1, "disagree": 0}, "mean_difference": -0.025, "mean_absolute_difference_as_percent_of_the_mean_size": 4.8, "mean_absolute_difference_in_changes_between_members_as_percent_of_their_mean_size": 1.2}, "ωB97M-V against r²SCAN+rVV10": {"on_each_member's_sign": {"agree": 2, "disagree": 0}, "on_each_pair's_order": {"agree": 1, "disagree": 0}, "mean_difference": 0.03, "mean_absolute_difference_as_percent_of_the_mean_size": 5.8, "mean_absolute_difference_in_changes_between_members_as_percent_of_their_mean_size": 7.0}, "RPBE against r²SCAN+rVV10": {"on_each_member's_sign": {"agree": 2, "disagree": 0}, "on_each_pair's_order": {"agree": 1, "disagree": 0}, "mean_difference": -0.05, "mean_absolute_difference_as_percent_of_the_mean_size": 9.6, "mean_absolute_difference_in_changes_between_members_as_percent_of_their_mean_size": 2.3}}}, {"quantity": "the saddle's energy from the gas, in eV", "methods_and_checks": ["Plane-wave PAW DFT on slabs in the DFT code, with no zero-point terms. A learned potential proposed the structures, r²SCAN+rVV10 converged them, and any other method is a single point on those. This sort of step missed our check against measurements. Against 3 measured activation energies of hydrides' and HCl's sticking on Si(001) and Ge(001), with zero-point terms added and the lowest of our mechanisms for each, r²SCAN+rVV10 was off by 0.33 eV on average (98% of their mean size), and too low in each. On the same structures the error was 0.26 eV (77%) in HSE06-D3(BJ), 0.21 eV (62%) in rev-vdW-DF2, 0.19 eV (57%) in RPBE. An apparent activation energy of sticking is only a rough measure of the saddle's energy from the gas. RPBE has no dispersion term, so can put a state that dispersion binds, as it does a large adsorbed molecule, far too high. The methods' agreement is therefore also counted without it."], "members": [{"member": "Ga(CH₃)₃(g) → Ga(CH₃)₂* + CH₃*", "r²SCAN+rVV10": -1.96, "HSE06-D3(BJ)": -2.12, "rev-vdW-DF2": -1.63, "RPBE": -0.52, "ωB97M-V": -2.03}, {"member": "NH₃(g) → NH₂* + H*", "note": "Its own record lists a doubt.", "r²SCAN+rVV10": -0.67, "HSE06-D3(BJ)": -0.68, "rev-vdW-DF2": -0.55, "RPBE": -0.11, "ωB97M-V": -0.56}], "agreement": {"margin": 0.03, "all methods but RPBE": {"on_each_member's_sign": {"agree": 2, "disagree": 0}, "on_each_pair's_order": {"agree": 1, "disagree": 0}}, "all methods": {"on_each_member's_sign": {"agree": 2, "disagree": 0}, "on_each_pair's_order": {"agree": 1, "disagree": 0}}, "HSE06-D3(BJ) against r²SCAN+rVV10": {"on_each_member's_sign": {"agree": 2, "disagree": 0}, "on_each_pair's_order": {"agree": 1, "disagree": 0}, "mean_difference": -0.085, "mean_absolute_difference_as_percent_of_the_mean_size": 6.5, "mean_absolute_difference_in_changes_between_members_as_percent_of_their_mean_size": 11.6}, "rev-vdW-DF2 against r²SCAN+rVV10": {"on_each_member's_sign": {"agree": 2, "disagree": 0}, "on_each_pair's_order": {"agree": 1, "disagree": 0}, "mean_difference": 0.225, "mean_absolute_difference_as_percent_of_the_mean_size": 17.1, "mean_absolute_difference_in_changes_between_members_as_percent_of_their_mean_size": 16.3}, "ωB97M-V against r²SCAN+rVV10": {"on_each_member's_sign": {"agree": 2, "disagree": 0}, "on_each_pair's_order": {"agree": 1, "disagree": 0}, "mean_difference": 0.02, "mean_absolute_difference_as_percent_of_the_mean_size": 6.8, "mean_absolute_difference_in_changes_between_members_as_percent_of_their_mean_size": 14.0}, "RPBE against r²SCAN+rVV10": {"on_each_member's_sign": {"agree": 2, "disagree": 0}, "on_each_pair's_order": {"agree": 1, "disagree": 0}, "mean_difference": 1.0, "mean_absolute_difference_as_percent_of_the_mean_size": 76.0, "mean_absolute_difference_in_changes_between_members_as_percent_of_their_mean_size": 68.2}}}, {"quantity": "the adsorption energy, in eV", "methods_and_checks": ["Plane-wave PAW DFT on slabs in the DFT code, with no zero-point terms. A learned potential proposed the structures, r²SCAN+rVV10 converged them, and any other method is a single point on those. This sort of step missed our check against measurements. Against 3 measured activation energies of hydrides' and HCl's sticking on Si(001) and Ge(001), with zero-point terms added and the lowest of our mechanisms for each, r²SCAN+rVV10 was off by 0.33 eV on average (98% of their mean size), and too low in each. On the same structures the error was 0.26 eV (77%) in HSE06-D3(BJ), 0.21 eV (62%) in rev-vdW-DF2, 0.19 eV (57%) in RPBE. An apparent activation energy of sticking is only a rough measure of the saddle's energy from the gas. RPBE has no dispersion term, so can put a state that dispersion binds, as it does a large adsorbed molecule, far too high. The methods' agreement is therefore also counted without it."], "members": [{"member": "Ga(CH₃)₃(g) → Ga(CH₃)₂* + CH₃*", "r²SCAN+rVV10": -2.05, "HSE06-D3(BJ)": -2.2, "rev-vdW-DF2": -1.7, "RPBE": -0.57, "ωB97M-V": -2.12}, {"member": "NH₃(g) → NH₂* + H*", "note": "Its own record lists a doubt.", "r²SCAN+rVV10": -1.62, "HSE06-D3(BJ)": -1.6, "rev-vdW-DF2": -1.47, "RPBE": -1.0, "ωB97M-V": -1.57}], "agreement": {"margin": 0.03, "all methods but RPBE": {"on_each_member's_sign": {"agree": 2, "disagree": 0}, "on_each_pair's_order": {"agree": 1, "disagree": 0}}, "all methods": {"on_each_member's_sign": {"agree": 2, "disagree": 0}, "on_each_pair's_order": {"agree": 0, "disagree": 1}}, "HSE06-D3(BJ) against r²SCAN+rVV10": {"on_each_member's_sign": {"agree": 2, "disagree": 0}, "on_each_pair's_order": {"agree": 1, "disagree": 0}, "mean_difference": -0.065, "mean_absolute_difference_as_percent_of_the_mean_size": 4.6, "mean_absolute_difference_in_changes_between_members_as_percent_of_their_mean_size": 39.5}, "rev-vdW-DF2 against r²SCAN+rVV10": {"on_each_member's_sign": {"agree": 2, "disagree": 0}, "on_each_pair's_order": {"agree": 1, "disagree": 0}, "mean_difference": 0.25, "mean_absolute_difference_as_percent_of_the_mean_size": 13.6, "mean_absolute_difference_in_changes_between_members_as_percent_of_their_mean_size": 46.5}, "ωB97M-V against r²SCAN+rVV10": {"on_each_member's_sign": {"agree": 2, "disagree": 0}, "on_each_pair's_order": {"agree": 1, "disagree": 0}, "mean_difference": -0.01, "mean_absolute_difference_as_percent_of_the_mean_size": 3.3, "mean_absolute_difference_in_changes_between_members_as_percent_of_their_mean_size": 27.9}, "RPBE against r²SCAN+rVV10": {"on_each_member's_sign": {"agree": 2, "disagree": 0}, "on_each_pair's_order": {"agree": 0, "disagree": 1}, "mean_difference": 1.05, "mean_absolute_difference_as_percent_of_the_mean_size": 57.2, "mean_absolute_difference_in_changes_between_members_as_percent_of_their_mean_size": 200.0}}}, {"quantity": "the reaction energy, in eV", "methods_and_checks": ["Plane-wave PAW DFT on slabs in the DFT code, with no zero-point terms. A learned potential proposed the structures, r²SCAN+rVV10 converged them, and any other method is a single point on those. This sort of step missed our check against measurements. Against 3 measured activation energies of hydrides' and HCl's sticking on Si(001) and Ge(001), with zero-point terms added and the lowest of our mechanisms for each, r²SCAN+rVV10 was off by 0.33 eV on average (98% of their mean size), and too low in each. On the same structures the error was 0.26 eV (77%) in HSE06-D3(BJ), 0.21 eV (62%) in rev-vdW-DF2, 0.19 eV (57%) in RPBE. An apparent activation energy of sticking is only a rough measure of the saddle's energy from the gas. RPBE has no dispersion term, so can put a state that dispersion binds, as it does a large adsorbed molecule, far too high. The methods' agreement is therefore also counted without it."], "members": [{"member": "Ga(CH₃)₃(g) → Ga(CH₃)₂* + CH₃*", "r²SCAN+rVV10": -2.56, "HSE06-D3(BJ)": -2.7, "rev-vdW-DF2": -2.26, "RPBE": -1.15, "ωB97M-V": -2.66}, {"member": "NH₃(g) → NH₂* + H*", "note": "Its own record lists a doubt.", "r²SCAN+rVV10": -2.84, "HSE06-D3(BJ)": -2.86, "rev-vdW-DF2": -2.62, "RPBE": -2.15, "ωB97M-V": -2.94}], "agreement": {"margin": 0.03, "all methods but RPBE": {"on_each_member's_sign": {"agree": 2, "disagree": 0}, "on_each_pair's_order": {"agree": 1, "disagree": 0}}, "all methods": {"on_each_member's_sign": {"agree": 2, "disagree": 0}, "on_each_pair's_order": {"agree": 1, "disagree": 0}}, "HSE06-D3(BJ) against r²SCAN+rVV10": {"on_each_member's_sign": {"agree": 2, "disagree": 0}, "on_each_pair's_order": {"agree": 1, "disagree": 0}, "mean_difference": -0.08, "mean_absolute_difference_as_percent_of_the_mean_size": 3.0, "mean_absolute_difference_in_changes_between_members_as_percent_of_their_mean_size": 42.9}, "rev-vdW-DF2 against r²SCAN+rVV10": {"on_each_member's_sign": {"agree": 2, "disagree": 0}, "on_each_pair's_order": {"agree": 1, "disagree": 0}, "mean_difference": 0.26, "mean_absolute_difference_as_percent_of_the_mean_size": 9.6, "mean_absolute_difference_in_changes_between_members_as_percent_of_their_mean_size": 28.6}, "ωB97M-V against r²SCAN+rVV10": {"on_each_member's_sign": {"agree": 2, "disagree": 0}, "on_each_pair's_order": {"agree": 1, "disagree": 0}, "mean_difference": -0.1, "mean_absolute_difference_as_percent_of_the_mean_size": 3.7, "mean_absolute_difference_in_changes_between_members_as_percent_of_their_mean_size": 0.0}, "RPBE against r²SCAN+rVV10": {"on_each_member's_sign": {"agree": 2, "disagree": 0}, "on_each_pair's_order": {"agree": 1, "disagree": 0}, "mean_difference": 1.05, "mean_absolute_difference_as_percent_of_the_mean_size": 38.9, "mean_absolute_difference_in_changes_between_members_as_percent_of_their_mean_size": 257.1}}}]}